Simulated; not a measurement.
{"subject": "Diffusion of Cl along the coincidence interface of Mo(110) with TiN(001)", "series": ["Solutes and the host's own atoms diffusing along the coincidence interface of Mo(110) with TiN(001), in which the moving element changes", "Diffusion of Cl along interfaces of Mo (bcc), in which the liner or cap changes"], "method": "Plane-wave PAW r²SCAN, at a cutoff of 510 eV, with no spin–orbit coupling, zero-point energy, tunnelling or entropy. The periodic cell has 150 sites and one defect, 8.2 Å from its images. Its size is fixed, as are the atoms at its second interface, 13.4 Å away through the Mo and 8.8 Å on the other side. The perfect crystal's cell has 128 sites, and meshes that are about as dense. A learned potential proposed the defect's forms and the hops between them, some of several atoms at once, from 4.5 Å into the Mo, where heights are negative, to 1.0 Å beyond the interface. The guest wasn't tried on the sites of the TiN or inside that, where it may lie lower. An optimiser of ours then relaxed on r²SCAN's forces the forms that might be lowest, and the forms and saddles of the lowest routes, aiming at 0.03 eV/Å, on 5 k-points and with a Gaussian smearing of 0.25 eV. Those runs had no spin. It passed by those of the host's hops that the potential, corrected by the case's DFT results, put about 0.3 eV or more under their route's top. Hops in which atoms pass from site to site in a ring round the cell were left out. Each relaxed hop was traced from end to end, in steps that move no atom by more than about 1 Å, so a short one may have no points but its ends and its top. No frequencies were calculated. Each energy is a single point on 30 k-points, with a search for lower electronic states, extrapolated from a smearing of 0.15 eV. There the program solves a few k-points and interpolates to the rest, and the search's trials take a coarser mesh. The other methods are such single points on r²SCAN's deciding structures, on 30 k-points, scaled to their own volume of Mo: PBEsol (480 eV, lengths × 0.9932) and RPBE (480 eV, lengths × 1.008). Lengths, charges and moments are r²SCAN's. A route is a chain of hops that carries Cl on without end, at least partly along the named direction, and its migration barrier is its highest point over that defect's lowest form. A guest and its vacancy or extra atom travel together, within about half the cell's width, so routes on which they part are left out. Each activation energy counts from the lowest state in its own cell, so where the interface binds the mover it can have a higher one than the crystal and still carry more. An activation energy adds the cost of forming that defect from the lowest state of Cl in the same cell, with the host's atoms taken from or given to the perfect crystal.", "known_errors": "In random cases without a gap, a second search, twice as hard and on another potential, changed the easiest direction's value by 0.03 eV on average (2% of the mean value), and by over 0.1 eV in 4 of 32, and the other direction's by 0.02 eV on average (1% of the mean value), and by over 0.1 eV in 3 of 32. In tests, mostly of metals' grain boundaries, a new search in a cell of about twice the area changed the easiest direction's value by 0.15 eV on average (8% of the mean value), and by over 0.1 eV in 7 of 12, and the other direction's by 0.13 eV on average (6% of the mean value), and by over 0.1 eV in 3 of 11. One ordered boundary or interface at 0 K isn't a real one, which is more disordered and has many routes.", "lab_check": "This sort missed its lab check, of activation energies along wires' interfaces. Differences between liners or caps were off by 0.39 eV, or 128% of their measured size. Real liners and caps are often amorphous, and ours are crystals.", "clean_interface": {"method": "r²SCAN", "surface_cells_of_wire_and_partner": [12, 10], "angle_between_their_shortest_lattice_vectors_deg": 26.2, "wire_strain_percent": 0, "partner_principal_strains_percent": [-1.9, -4.1], "wire_thickness_A": 13.4, "partner_thickness_A": 8.8, "wire_atoms_in_a_full_layer": 12, "wire_atoms_added_at_the_interface": -2, "wires_outer_layers": [{"atoms": 10, "spacing_from_the_partners_first_layer_A": 2.15}], "pairs_across_the_interface": {"Mo-N": {"shortest_A": 2.19, "within_2.7_A": {"pairs_per_nm2": 11.9, "mean_A": 2.21}}, "Mo-Ti": {"shortest_A": 2.7, "within_3.77_A": {"pairs_per_nm2": 47.5, "mean_A": 2.96}}}, "work_of_parting_one_layer_within_the_wire_J_m2": 5.0, "found_by": "learned potentials' searches over translations and the number of the wire's atoms, with the lowest forms relaxed in r²SCAN. The orientation and termination were chosen, and the interface was kept sharp."}, "in_the_perfect_crystal": [{"defect": "Cl on a site", "searched": {"PET-MAD": {"starts": 5, "forms": 1}, "r²SCAN": {"forms": 1}}, "forms": [{"form": "A", "Cl": {"neighbours_A": {"Mo": [2.49, 2.49, 2.49, 2.49]}, "next_atom_beyond_those_A": 2.77, "Voronoi_volume_A3": 15.7, "from_the_nearest_Mo_site_A": 0.47, "Bader_charge_e": -0.8}, "over_the_lowest_form_eV": {"r²SCAN": 0.0}}], "lowest_form_over_the_lowest_state_of_Cl_here_eV": {"r²SCAN": 0.0, "PBEsol": 0.0, "RPBE": 0.0}}, {"defect": "Cl in place of Mo, with one Mo vacancy", "not_calculated": "The learned potential put this defect's forms, and any routes that it found, over 1 eV above another's."}, {"defect": "Cl as an interstitial, or on a site beside an interstitial Mo atom", "searched": {"PET-MAD": {"starts": 42, "forms": 2, "paths": 99}, "r²SCAN": {"forms": 2, "paths": 4, "further_tops_looked_at": 4}}, "forms": [{"form": "A", "Cl": {"neighbours_A": {"Mo": [2.17, 2.17, 2.17, 2.17]}, "next_atom_beyond_those_A": 2.86, "Voronoi_volume_A3": 12.3, "from_the_nearest_Mo_site_A": 1.76, "Bader_charge_e": -0.99}, "over_the_lowest_form_eV": {"r²SCAN": 0.0}}], "lowest_form_over_the_lowest_state_of_Cl_here_eV": {"r²SCAN": 2.98, "PBEsol": 3.1, "RPBE": 2.91}, "main_hops": [{"hop": 1, "between_forms": ["A", "A"], "atoms_that_move_A": [["Cl", 1.11]], "Cl_at_the_top": {"neighbours_A": {"Mo": [2.15, 2.15, 2.17, 2.38, 2.4]}, "next_atom_beyond_those_A": 2.9, "Voronoi_volume_A3": 12.5, "Bader_charge_e": -0.99}, "top_over_its_two_ends_eV": {"r²SCAN": [0.09, 0.09]}, "top_over_the_lowest_form_eV": {"r²SCAN": 0.09}}], "lowest_route_in_any_direction": {"hops_in_a_repeat": 3, "repeat_A": 2.74, "highest_hop": 1, "migration_barrier_eV": {"r²SCAN": 0.09, "PBEsol": 0.06, "RPBE": 0.08}}}], "at_the_interface": [{"defect": "Cl on a site", "searched": {"PET-MAD": {"starts": 27, "forms": 12}, "r²SCAN": {"forms": 2}}, "forms": [{"form": "A", "Cl": {"height_A": -1.61, "neighbours_A": {"Mo": [2.37, 2.46, 2.47]}, "next_atom_beyond_those_A": 2.78, "Voronoi_volume_A3": 19.0, "from_the_nearest_Mo_site_A": 0.55, "Bader_charge_e": -0.74}, "over_the_lowest_form_eV": {"r²SCAN": 0.0}}], "lowest_form_over_the_lowest_state_of_Cl_here_eV": {"r²SCAN": 0.0, "PBEsol": 0.02, "RPBE": 0.0}}, {"defect": "Cl in place of Mo, with one Mo vacancy", "not_calculated": "The learned potential put this defect's forms, and any routes that it found, over 1 eV above another's."}, {"defect": "Cl as an interstitial, or on a site beside an interstitial Mo atom", "searched": {"PET-MAD": {"starts": 261, "forms": 57, "paths": 519}, "r²SCAN": {"forms": 11, "paths": 11, "further_tops_looked_at": 30}}, "forms": [{"form": "A", "Cl": {"height_A": -1.5, "neighbours_A": {"Mo": [2.38, 2.39, 2.45, 2.46, 2.56, 2.57], "Ti": [2.61]}, "next_atom_beyond_those_A": 2.96, "Voronoi_volume_A3": 13.4, "from_the_nearest_Mo_site_A": 2.1, "Bader_charge_e": -1.04}, "over_the_lowest_form_eV": {"r²SCAN": 0.0}}, {"form": "B", "Cl": {"height_A": -1.5, "neighbours_A": {"Mo": [2.37, 2.4, 2.42, 2.48, 2.54, 2.59], "Ti": [2.6]}, "next_atom_beyond_those_A": 2.95, "Voronoi_volume_A3": 13.4, "from_the_nearest_Mo_site_A": 2.09, "Bader_charge_e": -1.04}, "over_the_lowest_form_eV": {"r²SCAN": 0.0}}, {"form": "C", "Cl": {"height_A": -1.34, "neighbours_A": {"Mo": [2.43, 2.43, 2.49, 2.49, 2.62, 2.66], "Ti": [2.55]}, "next_atom_beyond_those_A": 3.11, "Voronoi_volume_A3": 14.3, "from_the_nearest_Mo_site_A": 1.76, "Bader_charge_e": -0.94}, "over_the_lowest_form_eV": {"r²SCAN": 0.22}}, {"form": "D", "Cl": {"height_A": -1.31, "neighbours_A": {"Mo": [2.41, 2.45, 2.48, 2.61, 2.65, 2.66], "Ti": [2.56]}, "next_atom_beyond_those_A": 2.99, "Voronoi_volume_A3": 14.6, "from_the_nearest_Mo_site_A": 1.61, "Bader_charge_e": -0.91}, "host_atoms_well_off_their_sites": 1, "over_the_lowest_form_eV": {"r²SCAN": 0.42}}, {"form": "E", "Cl": {"height_A": -1.31, "neighbours_A": {"Mo": [2.46, 2.49, 2.55, 2.6, 2.62], "Ti": [2.55]}, "next_atom_beyond_those_A": 2.93, "Voronoi_volume_A3": 16.2, "from_the_nearest_Mo_site_A": 1.6, "Bader_charge_e": -0.84}, "Mo_atom_farthest_off_a_site": {"height_A": -1.53, "neighbours_A": {"Mo": [2.43, 2.47, 2.65, 2.7, 2.74, 2.78, 3.05], "Cl": [2.49], "Ti": [2.69]}, "next_atom_beyond_those_A": 3.1, "Voronoi_volume_A3": 15.1, "from_the_nearest_Mo_site_A": 1.95}, "Cl_to_that_A": 2.49, "host_atoms_well_off_their_sites": 1, "over_the_lowest_form_eV": {"r²SCAN": 1.18}}], "lowest_form_over_the_lowest_state_of_Cl_here_eV": {"r²SCAN": 0.35, "PBEsol": 0.0, "RPBE": 0.56}, "main_hops": [{"hop": 1, "between_forms": ["one that isn't listed", "E"], "atoms_that_move_A": [["Mo", 2.18]], "Mo_at_the_top": {"height_A": -1.41, "neighbours_A": {"Mo": [2.45, 2.49, 2.69, 2.76, 2.84, 2.98], "Cl": [2.47], "Ti": [2.63], "N": [2.76]}, "next_atom_beyond_those_A": 3.28, "Voronoi_volume_A3": 15.6, "Bader_charge_e": -0.05}, "top_over_the_lowest_form_eV": {"r²SCAN": 1.22}}, {"hop": 2, "between_forms": ["E", "C"], "atoms_that_move_A": [["Cl", 2.56], ["Mo", 1.4]], "Cl_at_the_top": {"height_A": -1.33, "neighbours_A": {"Mo": [2.42, 2.49, 2.49, 2.59, 2.98], "Ti": [2.63], "N": [2.85, 2.98]}, "next_atom_beyond_those_A": 3.18, "Voronoi_volume_A3": 17.0, "Bader_charge_e": -0.8}, "top_over_its_two_ends_eV": {"r²SCAN": [0.06, 1.01]}, "top_over_the_lowest_form_eV": {"r²SCAN": 1.24}}, {"hop": 3, "between_forms": ["one that isn't listed", "one that isn't listed"], "atoms_that_move_A": [["Cl", 1.23], ["Mo", 0.91], ["Mo", 0.9], ["Mo", 0.83], ["Mo", 0.82]], "Cl_at_the_top": {"height_A": -1.34, "neighbours_A": {"Mo": [2.3, 2.31, 2.33, 2.36, 2.66], "Ti": [2.58], "N": [2.77]}, "next_atom_beyond_those_A": 3.07, "Voronoi_volume_A3": 13.5, "Bader_charge_e": -0.96}, "top_over_the_lowest_form_eV": {"r²SCAN": 1.26}}, {"hop": 4, "between_forms": ["one that isn't listed", "one that isn't listed"], "atoms_that_move_A": [["Cl", 2.43], ["Mo", 2.03]], "Cl_at_the_top": {"height_A": -1.39, "neighbours_A": {"Mo": [2.44, 2.44, 2.44, 2.65, 2.91, 2.94], "Ti": [2.62], "N": [2.85]}, "next_atom_beyond_those_A": 3.1, "Voronoi_volume_A3": 15.5, "Bader_charge_e": -0.86}, "top_over_the_lowest_form_eV": {"r²SCAN": 1.3}}, {"hop": 5, "between_forms": ["D", "B"], "atoms_that_move_A": [["Cl", 3.28], ["Mo", 0.9]], "Cl_at_the_top": {"height_A": -1.38, "neighbours_A": {"Mo": [2.42, 2.43, 2.5, 2.58, 2.95], "Ti": [2.64], "N": [2.9, 2.94]}, "next_atom_beyond_those_A": 3.07, "Voronoi_volume_A3": 16.6, "Bader_charge_e": -0.82}, "top_over_its_two_ends_eV": {"r²SCAN": [0.95, 1.36]}, "top_over_the_lowest_form_eV": {"r²SCAN": 1.36}}], "lowest_route_along_[-111]": {"hops_in_a_repeat": 8, "repeat_A": {"[-111]": 8.19, "[1-12]": 0.0}, "highest_hop": 2, "migration_barrier_eV": {"r²SCAN": 1.24, "PBEsol": 1.48, "RPBE": 1.07}}, "lowest_route_along_[1-12]": {"hops_in_a_repeat": 13, "repeat_A": {"[-111]": 1.82, "[1-12]": 10.29}, "highest_hop": 5, "migration_barrier_eV": {"r²SCAN": 1.36, "PBEsol": 1.58, "RPBE": 1.16}}}], "result": {"in the perfect crystal": {"carried_in_r²SCAN_by": "Cl as an interstitial, or on a site beside an interstitial Mo atom", "activation_energy_eV": {"r²SCAN": 3.07, "PBEsol": 3.16, "RPBE": 2.99}}, "along [-111]": {"carried_in_r²SCAN_by": "Cl as an interstitial, or on a site beside an interstitial Mo atom", "activation_energy_eV": {"r²SCAN": 1.58, "PBEsol": 1.48, "RPBE": 1.62}}, "along [1-12]": {"carried_in_r²SCAN_by": "Cl as an interstitial, or on a site beside an interstitial Mo atom", "activation_energy_eV": {"r²SCAN": 1.71, "PBEsol": 1.58, "RPBE": 1.72}}, "segregation_energy_eV_negative_if_bound": {"r²SCAN": -2.85, "PBEsol": -2.46, "RPBE": -2.69}, "easiest_top_over_the_lowest_state_in_the_perfect_crystal_eV": {"r²SCAN": -1.27, "PBEsol": -0.98, "RPBE": -1.07}, "easiest_direction_less_the_perfect_crystal_eV": {"r²SCAN": -1.49, "PBEsol": -1.69, "RPBE": -1.37}, "agreement": "The methods agree on the sign. In r²SCAN, PBEsol and RPBE the activation energy is lower along the interface. They span 0.32 eV, or 19% of the largest.", "with_the_segregation_energy_counted": {"about": "That difference plus the segregation energy is the change in the activation energy of the flux of Cl, while it's dilute and in equilibrium with the perfect crystal. A strongly bound one soon fills its sites, and then gains less.", "easiest_direction_less_the_perfect_crystal_eV": {"r²SCAN": -4.34, "PBEsol": -4.15, "RPBE": -4.06}, "agreement": "The methods agree on the sign. In r²SCAN, PBEsol and RPBE that flux has a lower activation energy along the interface. They span 0.28 eV, or 6% of the largest."}, "log10_rates": {"about": "The common logarithm of (kT/h) exp(−E/kT), per second, with that activation energy as E. The prefactor is assumed, and entropies and correlation are left out, so it may be off by a few powers of ten.", "at_100_C": {"easiest direction": {"r²SCAN": -8.4, "PBEsol": -7.1, "RPBE": -9.0, "spread": 1.9}, "perfect crystal": {"r²SCAN": -28.6, "PBEsol": -29.8, "RPBE": -27.5, "spread": 2.3}}, "at_400_C": {"easiest direction": {"r²SCAN": 1.3, "PBEsol": 2.1, "RPBE": 1.0, "spread": 1.1}, "perfect crystal": {"r²SCAN": -9.8, "PBEsol": -10.5, "RPBE": -9.2, "spread": 1.3}}}}, "structures": {"of": "Cl as an interstitial, or on a site beside an interstitial Mo atom, at the interface, relaxed in r²SCAN", "cell_A": [[8.1857, 0.0, 0.0], [1.819, 10.29, 0.0], [0.0, 0.0, 22.2019]], "interface_at_z_A": 11.1, "symbols": "Ti N Ti N Ti N Ti N Ti N Ti N Ti N Ti N Ti N Ti N Mo Mo Mo Mo Mo Mo Mo Mo Mo Mo Mo Mo Ti N Ti N Ti N Ti N Ti N Ti N Ti N Ti N Ti N Ti N Ti N Ti N Ti N Ti N Ti N Ti N Ti N Ti N Ti N Ti N Ti N Ti N Ti N Ti N Ti N Ti N Ti N Ti N Ti N Ti N Mo Mo Mo Mo Mo Mo Mo Mo Mo Mo Mo Mo Mo Mo Mo Mo Mo Mo Mo Mo Mo Mo Mo Mo Mo Mo Mo Mo Mo Mo Mo Mo Mo Mo Mo Mo Mo Mo Mo Mo Mo Mo Mo Mo Mo Mo Mo Mo Mo Mo Mo Mo Mo Mo Mo Mo Mo Mo Cl", "lowest_form_A": [[1.99, 4.15, 18.68], [8.09, 4.12, 18.71], [8.17, 2.11, 18.73], [6.09, 2.06, 18.51], [6.17, 0.06, 18.63], [4.09, 0.01, 18.45], [1.83, 8.19, 18.73], [7.98, 8.29, 18.67], [8.01, 6.15, 18.68], [5.99, 6.21, 18.71], [6.02, 4.1, 18.63], [4.01, 4.09, 18.71], [4.03, 2.01, 18.58], [2.02, 2.01, 18.67], [3.83, 10.24, 18.63], [8.18, 0.01, 18.63], [5.96, 8.29, 18.58], [3.91, 8.24, 18.51], [3.98, 6.2, 18.63], [1.91, 6.19, 18.71], [7.68, 1.22, 21.23], [2.3, 1.41, 21.02], [1.3, 3.85, 21.28], [8.7, 6.45, 21.28], [5.03, 1.29, 21.18], [4.08, 3.93, 20.91], [3.11, 6.45, 21.2], [2.32, 9.08, 21.23], [6.89, 3.86, 21.2], [5.91, 6.38, 20.91], [4.97, 9.02, 21.18], [7.7, 8.9, 21.02], [8.1, 4.11, 12.24], [6.04, 4.1, 12.27], [6.1, 2.06, 12.15], [4.03, 2.07, 12.2], [4.09, 0.0, 12.21], [2.04, 0.0, 12.1], [8.03, 8.22, 12.18], [5.98, 8.23, 12.2], [6.01, 6.16, 12.25], [3.97, 6.2, 12.27], [3.99, 4.14, 12.26], [1.95, 4.14, 12.29], [1.98, 2.09, 12.18], [8.14, 2.08, 12.19], [8.18, 0.01, 12.15], [6.14, 0.01, 12.1], [3.9, 8.24, 12.15], [1.86, 8.22, 12.19], [1.9, 6.19, 12.24], [8.05, 6.16, 12.28], [6.04, 4.11, 14.36], [4.0, 4.12, 14.38], [4.04, 2.06, 14.32], [1.99, 2.06, 14.33], [2.03, 0.0, 14.3], [8.18, 0.01, 14.3], [5.96, 8.24, 14.32], [3.91, 8.24, 14.29], [3.96, 6.19, 14.36], [1.91, 6.18, 14.38], [1.96, 4.12, 14.38], [8.09, 4.12, 14.38], [8.14, 2.07, 14.31], [6.09, 2.06, 14.29], [6.15, 0.01, 14.3], [4.09, 0.01, 14.25], [1.86, 8.24, 14.31], [8.01, 8.24, 14.33], [8.04, 6.18, 14.38], [6.0, 6.18, 14.38], [3.99, 4.12, 16.54], [1.95, 4.12, 16.54], [1.99, 2.05, 16.51], [8.14, 2.06, 16.49], [8.18, 0.01, 16.47], [6.14, 0.01, 16.46], [3.9, 8.25, 16.46], [1.86, 8.24, 16.49], [1.9, 6.19, 16.52], [8.05, 6.18, 16.54], [8.1, 4.11, 16.52], [6.05, 4.12, 16.51], [6.1, 2.05, 16.46], [4.04, 2.06, 16.46], [4.09, 0.01, 16.42], [2.04, 0.01, 16.46], [8.01, 8.25, 16.51], [5.96, 8.24, 16.46], [6.01, 6.19, 16.54], [3.95, 6.18, 16.51], [8.63, 10.26, 1.15], [1.37, 0.05, 1.15], [0.46, 2.56, 1.17], [7.7, 5.16, 1.15], [4.09, 0.01, 1.06], [3.18, 2.61, 1.11], [2.3, 5.15, 1.15], [9.54, 7.75, 1.17], [5.88, 2.58, 1.09], [5.0, 5.15, 1.09], [4.12, 7.72, 1.1], [6.82, 7.7, 1.11], [7.71, 9.02, 3.34], [2.28, 9.01, 3.35], [7.71, 1.3, 3.35], [6.81, 3.87, 3.35], [5.0, 9.01, 3.34], [2.29, 1.29, 3.34], [1.36, 3.86, 3.36], [8.64, 6.44, 3.36], [5.0, 1.3, 3.34], [4.1, 3.87, 3.34], [3.19, 6.43, 3.35], [5.9, 6.44, 3.35], [6.81, 7.7, 5.57], [9.54, 7.72, 5.55], [6.82, 0.0, 5.55], [5.9, 2.58, 5.56], [4.1, 7.72, 5.56], [1.36, 0.01, 5.55], [0.46, 2.58, 5.55], [7.72, 5.15, 5.56], [4.09, 0.01, 5.57], [3.19, 2.6, 5.57], [2.28, 5.16, 5.57], [5.0, 5.15, 5.59], [5.89, 6.42, 7.84], [8.65, 6.47, 7.79], [7.78, 8.96, 7.73], [5.02, 1.34, 7.76], [3.11, 6.41, 7.77], [2.29, 9.03, 7.77], [7.71, 1.28, 7.77], [6.89, 3.89, 7.77], [4.97, 8.97, 7.76], [2.22, 1.35, 7.73], [1.34, 3.84, 7.79], [4.11, 3.89, 7.84], [5.78, 4.06, 10.11], [7.89, 5.77, 10.12], [6.28, 7.99, 10.08], [2.12, 4.53, 10.12], [1.65, 7.88, 9.99], [6.64, 0.01, 9.91], [4.21, 6.24, 10.11], [3.36, 10.3, 9.91], [8.35, 2.43, 10.0], [3.73, 2.31, 10.09], [5.91, 10.3, 9.6]], "top_of_the_easiest_route_A": [[1.99, 4.15, 18.68], [8.09, 4.12, 18.71], [8.17, 2.11, 18.73], [6.09, 2.06, 18.51], [6.17, 0.06, 18.63], [4.09, 0.01, 18.45], [1.83, 8.19, 18.73], [7.98, 8.29, 18.67], [8.01, 6.15, 18.68], [5.99, 6.21, 18.71], [6.02, 4.1, 18.63], [4.01, 4.09, 18.71], [4.03, 2.01, 18.58], [2.02, 2.01, 18.67], [3.83, 10.24, 18.63], [8.18, 0.01, 18.63], [5.96, 8.29, 18.58], [3.91, 8.24, 18.51], [3.98, 6.2, 18.63], [1.91, 6.19, 18.71], [7.68, 1.22, 21.23], [2.3, 1.41, 21.02], [1.3, 3.85, 21.28], [8.7, 6.45, 21.28], [5.03, 1.29, 21.18], [4.08, 3.93, 20.91], [3.11, 6.45, 21.2], [2.32, 9.08, 21.23], [6.89, 3.86, 21.2], [5.91, 6.38, 20.91], [4.97, 9.02, 21.18], [7.7, 8.9, 21.02], [8.07, 4.13, 12.24], [6.01, 4.11, 12.25], [6.04, 2.05, 12.26], [3.99, 2.08, 12.15], [4.03, 0.03, 12.22], [1.97, 0.01, 12.17], [7.95, 8.27, 12.2], [5.9, 8.24, 12.28], [5.97, 6.16, 12.31], [3.92, 6.2, 12.29], [3.94, 4.14, 12.22], [1.91, 4.18, 12.28], [1.96, 2.08, 12.21], [8.1, 2.1, 12.13], [8.1, 0.03, 12.18], [6.08, 0.01, 12.28], [3.85, 8.24, 12.2], [1.79, 8.26, 12.16], [1.86, 6.22, 12.26], [8.0, 6.19, 12.29], [6.02, 4.12, 14.36], [3.97, 4.13, 14.38], [4.0, 2.07, 14.33], [1.96, 2.08, 14.34], [2.0, 0.01, 14.3], [8.15, 0.02, 14.3], [5.92, 8.25, 14.34], [3.87, 8.25, 14.33], [3.92, 6.19, 14.38], [1.88, 6.19, 14.38], [1.92, 4.14, 14.38], [8.06, 4.13, 14.37], [8.12, 2.08, 14.33], [6.06, 2.07, 14.31], [6.1, 0.01, 14.36], [4.05, 0.02, 14.3], [1.82, 8.25, 14.3], [7.97, 8.24, 14.35], [8.02, 6.18, 14.38], [5.97, 6.18, 14.4], [3.98, 4.12, 16.55], [1.94, 4.12, 16.54], [1.97, 2.06, 16.51], [8.13, 2.06, 16.5], [8.17, 0.01, 16.49], [6.13, 0.01, 16.49], [3.87, 8.25, 16.47], [1.84, 8.25, 16.5], [1.88, 6.19, 16.53], [8.03, 6.19, 16.55], [8.08, 4.11, 16.51], [6.03, 4.13, 16.51], [6.09, 2.06, 16.45], [4.02, 2.07, 16.47], [4.07, 0.01, 16.44], [2.02, 0.01, 16.46], [8.0, 8.25, 16.53], [5.94, 8.24, 16.48], [5.99, 6.19, 16.54], [3.93, 6.18, 16.52], [8.65, 10.25, 1.14], [1.39, 0.04, 1.14], [0.48, 2.55, 1.15], [7.72, 5.15, 1.14], [4.11, 0.0, 1.05], [3.2, 2.6, 1.1], [2.33, 5.14, 1.14], [9.56, 7.74, 1.16], [5.9, 2.58, 1.08], [5.02, 5.15, 1.08], [4.14, 7.72, 1.08], [6.84, 7.69, 1.09], [7.76, 9.0, 3.33], [2.33, 9.0, 3.33], [7.76, 1.29, 3.34], [6.86, 3.86, 3.33], [5.05, 8.99, 3.32], [2.33, 1.28, 3.32], [1.4, 3.86, 3.33], [8.68, 6.43, 3.34], [5.04, 1.28, 3.31], [4.14, 3.86, 3.32], [3.23, 6.43, 3.34], [5.95, 6.43, 3.33], [6.89, 7.71, 5.58], [9.61, 7.71, 5.53], [6.89, -0.03, 5.54], [5.97, 2.6, 5.51], [4.16, 7.71, 5.52], [1.43, -0.01, 5.52], [0.53, 2.56, 5.53], [7.78, 5.14, 5.55], [4.16, -0.01, 5.52], [3.24, 2.58, 5.52], [2.34, 5.13, 5.53], [5.07, 5.16, 5.56], [5.96, 6.38, 7.83], [8.77, 6.44, 7.75], [7.82, 8.87, 7.77], [5.11, 1.38, 7.55], [3.19, 6.43, 7.73], [2.36, 9.01, 7.77], [7.87, 1.24, 7.72], [6.98, 3.91, 7.75], [5.04, 8.95, 7.7], [2.34, 1.28, 7.73], [1.45, 3.81, 7.73], [4.19, 3.91, 7.83], [5.87, 4.21, 10.12], [7.8, 6.08, 10.13], [5.97, 8.06, 10.22], [2.02, 4.68, 10.07], [1.78, 7.85, 10.01], [4.38, 0.07, 9.54], [4.18, 6.24, 10.13], [3.61, 10.17, 10.01], [8.66, 2.43, 9.94], [3.4, 2.53, 9.91], [6.45, 1.3, 9.77]]}, "run_times": ["search for forms and paths on the learned potential PET-MAD, 19 runs (127 to 151 atoms): 3 to 2,111 s each on 8 vCPUs (AMD EPYC, Intel Xeon).", "search for forms and paths on the learned potential PET-MAD, 2 runs (149 to 151 atoms): 2,596 to 4,350 s each on 16 vCPUs (AMD EPYC, Intel Xeon).", "r²SCAN relaxations of forms, paths and saddles in the DFT code, 46 runs (128 to 151 atoms): 40 to 6,342 s each on 8 vCPUs (AMD EPYC, AMD EPYC 9755, Intel Xeon, Intel Xeon 6975P-C).", "r²SCAN single point, with a search for lower electronic states, in the DFT code, 5 runs (128 to 150 atoms): 344 to 1,111 s each on 16 vCPUs (AMD EPYC, Intel Xeon, Intel Xeon 6975P-C).", "PBEsol stresses of the perfect crystal, for its lattice, in the DFT code (1 atoms): 5 s on 16 vCPUs (AMD EPYC).", "PBEsol single point, with a search for lower electronic states, in the DFT code, 6 runs (150 to 151 atoms): 26 to 33 s each on one H100.", "RPBE stresses of the perfect crystal, for its lattice, in the DFT code (1 atoms): 4 s on 16 vCPUs (AMD EPYC).", "RPBE single point, with a search for lower electronic states, in the DFT code, 6 runs (150 to 151 atoms): 26 to 41 s each on one H100.", "r²SCAN single point, with a search for lower electronic states, in the DFT code, 10 runs (151 atoms): 42 to 84 s each on one H100.", "r²SCAN single point, with a search for lower electronic states, in the DFT code (150 atoms): 44 s on one H200.", "PBEsol single point, with a search for lower electronic states, in the DFT code (150 atoms): 24 s on one H200.", "RPBE single point, with a search for lower electronic states, in the DFT code (150 atoms): 27 s on one H200.", "PBEsol single point, with a search for lower electronic states, in the DFT code, 4 runs (128 to 129 atoms): 217 to 581 s each on 16 vCPUs (AMD EPYC, AMD EPYC 9R45, Intel Xeon).", "RPBE single point, with a search for lower electronic states, in the DFT code, 4 runs (128 to 129 atoms): 160 to 485 s each on 16 vCPUs (AMD EPYC, Intel Xeon)."]}